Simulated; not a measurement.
{"formula": "HfAs8O18", "space_group": "C2/c", "property": "point defect", "of": {"defect": "C on O's site", "site": ["O", "8f", 0.0458, 0.4593, 0.1542]}, "method": {"name": "r²SCAN supercell at one k-point, searched from several starting structures in PBEsol, corrected for its size, and set against HSE06's band edges", "program": "VASP 6.6.1, with our DFT code for the band edges and the permittivity, and pydefect 0.10.1 for the correction", "known_error": "Twenty-four acceptors' levels were 0.26 eV from measured ones on average, and mostly too deep; formation energies were 0.5 eV off for Schottky and Frenkel pairs, nearly all in halides, and a like calculation of neutral oxygen vacancies was 0.8 eV off."}, "notes": ["O₂ is taken as no richer than at 1000 K and 1 bar, and all else is at 0 K.", "The remaining notes are on the crystal's structure and ground state.", "The gap in r²SCAN is typically 20 to 30% too narrow, by our tests."], "caution": "Some of these results are doubtful; see the notes after them.", "values": {"host_band_gap_eV": 5.14, "stable_charges": null, "transition_levels": [{"charges": "+4/+2", "above_valence_band_eV": 0.98, "below_conduction_band_eV": 4.16}, {"charges": "+2/+1", "above_valence_band_eV": 1.67, "below_conduction_band_eV": 3.47}, {"charges": "+1/0", "above_valence_band_eV": null, "below_conduction_band_eV": null}, {"charges": "0/-2", "above_valence_band_eV": null, "below_conduction_band_eV": null}], "formation_energy_with_fermi_level_at_valence_band_top_eV": {"+4": 0.32, "+3": 1.39, "+2": 2.28, "+1": 3.96, "0": null, "-2": 12.78}, "formation_energy_with_fermi_level_in_mid_gap_eV": null, "growth_for_these_energies": {"favours_the_defect": "most", "chemical_potentials_from_elements_at_0_K_eV": {"C": -1.86, "O": -1.12}, "in_equilibrium_with": ["solid As₂O₃ from the Materials Project", "solid HfAs₂O₇ (structure by analogy)", "solid CO₂ from the Materials Project"]}, "unpaired_electrons": {"+4": 0, "+2": 0, "+1": 1, "0": 0, "-2": 0}}, "structure": {"cell": {"a": 17.928, "b": 4.88, "c": 17.132, "beta": 98.29}, "sites": [["Hf", "4e", 0, 0.2089, 0.25], ["As", "8f", 0.0029, 0.284, 0.6007], ["As", "8f", 0.125, 0.3014, 0.4823], ["As", "8f", 0.1425, 0.2919, 0.7741], ["As", "8f", 0.1953, 0.3327, 0.1364], ["O", "8f", 0.0355, 0.0245, 0.8559], ["O", "8f", 0.0458, 0.4593, 0.1542], ["O", "8f", 0.0672, 0.1385, 0.5476], ["O", "8f", 0.0687, 0.3878, 0.9718], ["O", "8f", 0.0898, 0.4639, 0.3072], ["O", "8f", 0.0984, 0.0259, 0.7276], ["O", "8f", 0.1955, 0.4354, 0.5558], ["O", "8f", 0.2021, 0.1931, 0.8572], ["O", "8f", 0.206, 0.4108, 0.7153]], "relaxed_in": "r²SCAN", "starting_structure": "a guess, made by putting other elements into another crystal's structure, and relaxing or resizing it with learned potentials"}, "ground_state": {"method": "r²SCAN", "program": "our DFT code", "energy_above_hull_meV_per_atom": 0, "magnetic_order": "none"}, "notes_on_the_results": {"notes": ["Charges from +4 to −2 were calculated, in a supercell of 108 atoms whose images lie 9.3 Å apart. There, at one mean-value k-point, away from Γ, VASP relaxed 26 defect structures with PBEsol, and then, with r²SCAN, the best at each charge that the defect held. A relaxation stops, often at its first step in the second functional, once it is predicted to gain under 4 meV more in the first or 8 meV in the second, and that gain is counted. One that runs out of steps may have up to 50 meV left. The size correction (after Kumagai and Oba) uses a static permittivity of 8.6 to 10.4 by axis. Of three sites it is on the one that is lowest at a charge of −2, by 0.24 and 1.60 eV in PBEsol. Its other charges were started only there, and on another site its levels may differ. Of the nine sites that O has, only three were calculated.", "Aligned by the mean electrostatic potential, HSE06's valence-band top lies 0.56 eV below r²SCAN's, and its conduction-band bottom 0.51 eV above r²SCAN's, whose gap is 4.08 eV with the supercell's settings. These values leave out spin–orbit coupling, which hardly changes the ground state's gap. Unless it is said below, a deep level stays put while those edges move, so its depth changes by that edge's shift.", "The level (+4/+2) takes more than one electron at once, but there the charge +3 lies 0.08 eV higher, so near that a negative U isn't shown.", "At a charge of −2, it has 1 O at 1.34 Å, where O had 1 As at 1.67 Å (of which 1 As is now 1.94 Å away), and lies 0.6 Å off the site, and one O atom has moved 2.0 Å towards the defect's site. At a charge of 0, it has 1 O at 1.25 Å, where O had 1 As at 1.67 Å (of which 1 As is now 1.97 Å away), and lies 0.5 Å off the site, and one O atom has moved 2.0 Å towards the defect's site. At a charge of +1, with one unpaired electron and 64% of the atoms' spin on one As and two O, it has 2 O at 1.24 to 1.27 Å, where O had 1 As at 1.67 Å (of which 1 As is now 1.94 Å away), and lies 1.1 Å off the site, and one O atom has moved 2.4 Å towards the defect's site. At a charge of +2, it has 2 O at 1.23 to 1.33 Å, where O had 1 As at 1.67 Å (of which 1 As is now 1.99 Å away), and lies 1.1 Å off the site, and one O atom has moved 2.3 Å towards the defect's site. At a charge of +4, it has 2 O at 1.23 to 1.31 Å, where O had 1 As at 1.67 Å (of which 1 As is now 2.01 Å away), and lies 1.6 Å off the site, and 2 O atoms have moved 1.7 to 1.8 Å off their sites.", "The following capture's numbers are only for information, and aren't settled, since the energy of one of its two charges isn't. At a charge of +1 the defect can capture an electron from the conduction-band bottom, which frees 2.81 eV. Its luminescence isn't settled, since with the atoms held the charge of 0 came out below its relaxed state, so these numbers are only for information. The relaxation is −0.15 eV within the cell, and 0.07 eV with the correction for its size, which would put the emission's peak at 2.74 eV.", "At a charge of +4 at least one starting structure didn't settle, or rearranged the whole cell, and is left out.", "These further numbers aren't settled. A state at a charge of −1 isn't counted, since a carrier might trap itself more deeply. If it is counted, then by r²SCAN's own states, at +4, +3, +2, +1, 0, −1 and −2, the metastable (−1/−2) lies 1.90 eV below the conduction-band bottom. At a charge of −1 the search for a trapped hole found one that is bound by 3.37 eV, but only 22% of it lies on its leading atom. The distortion that traps the hole costs 1.01 eV, so that its light would peak at 0.76 eV.", "At a charge of 0 the search missed a lower structure, that of the next charge, so its energy and levels aren't settled. That charge may be the lowest in mid-gap, so the energy there isn't settled. A charge of −1 may be stable too, since there is only a bound on its energy.", "These numbers aren't settled, and are only for information. The charges that came out stable are +4, +2, +1, 0 and −2. With the Fermi level at the valence-band top, the formation energy came out at 6.29 eV at a charge of 0. Counted from the valence-band top, the runs put the level (+1/0) at 2.33 eV and the level (0/−2) at 3.24 eV. In mid-gap the formation energy came out at 6.29 eV.", "The size correction reaches 1.6 eV, so the energy at a charge of +4 is less sure. Only the nearest neighbours are listed, so longer bonds may be left out. HSE06 often makes so wide a gap too narrow, by a few tenths of an eV or, in the widest, by over 2 eV, so levels may lie further from one edge or both than is given, and one just inside the true gap may be missed. The edges' error also passes into the formation energies of charged states, and of those with a shallow or localised carrier."]}, "run_times": {"this_property": ["Our DFT code, HSE06 single point with band energies (54 atoms, 15 k-points, bands at 5 k-points): 4.8 min on 32 vCPUs (AMD EPYC).", "Our DFT code, r²SCAN single point with band energies (54 atoms, 36 k-points, bands at 4 k-points): 12 s on 16 vCPUs (AMD EPYC).", "Our DFT code, r²SCAN DFPT Γ-point phonons, permittivity and Born charges with their ground state (54 atoms, 15 k-points, further k-points of its own for the field's response): 7.5 min on 16 vCPUs (Intel Xeon).", "pydefect, finite-size charge corrections, 41 runs: 2 to 13 s each on 4 vCPUs, summing to 2.3 min.", "Its runs, timed or not, include those on the perfect crystal, and any on an element, but not those behind its hull of competing phases."]}}